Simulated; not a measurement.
{"formula": "AgMg2GaS4", "space_group": "I-42m", "property": "vacancy", "of": {"defect": "Mg vacancy", "charge": 0}, "method": {"name": "r²SCAN supercell, relaxed in a fixed cell", "program": "dft", "known_error": "In 25 pure metals the vacancy's energy was 0.3 eV from the measured one on average and up to 1.1 eV off, and five vacancies other than O's in compounds with a gap were 0.2 to 1.1 eV too low; no alloy or metallic compound was checked, and of magnetic compounds only two oxides, whose O vacancies were 0.3 and 0.9 eV too high."}, "notes": ["It is in a supercell of 64 atoms that repeats every 11.5 Å.", "In the compound the chemical potential of Mg is at most its element's, and wherever it is lower, the vacancy costs less by as much.", "Only the neutral defect was calculated, though in a crystal with a gap a charged one may cost less.", "The remaining notes are on the crystal's structure and ground state.", "r²SCAN puts Cu's and Ag's filled d levels too high, so such a compound's gap is typically 0.6 to 1.1 eV too narrow, and can close."], "structure": {"cell": {"a": 5.737, "c": 10.749}, "sites": [["Ag", "2a", 0, 0, 0], ["Mg", "4d", 0, 0.5, 0.25], ["Ga", "2b", 0, 0, 0.5], ["S", "8i", 0.2285, 0.2285, 0.3763]], "relaxed_in": "r²SCAN", "starting_structure": "a calculated one from the Alexandria database"}, "values": {"formation_energy_with_its_atom_put_in_its_element_eV": 5.88, "the_same_with_no_atom_moved_eV": 6.03, "element_as": "hcp Mg (space group P6_3/mmc)", "change_of_net_moment_muB": 2.0}, "ground_state": {"method": "r²SCAN", "program": "dft", "energy_above_hull_meV_per_atom": 12, "magnetic_order": "none"}, "notes_on_the_results": {"notes": ["Relaxing moves the nearest atoms: 4 S by 0.04 Å inwards.", "The crystal's gap in r²SCAN is 2.62 eV, and the vacancy leaves 2.0 empty states about 0.2 eV above the valence band. Its filled levels lie up to about 0.1 eV above the valence band.", "A learned potential (PET-OMat) gave DFT its first guess, and found no other low minimum by pushing the atoms around this vacancy. Two further starting structures for DFT had a new bond between two of the vacancy's anions. Those gave no clearly lower form. Also relaxed: the same site from a starting structure with bonded anions, 0.23 eV higher (its largest move is S's 1.23 Å, its shortest new contact is S–S at 2.12 Å and its highest filled level lies about 0.3 eV above the valence band); the same site from a starting structure with bonded anions, 0.57 eV higher (its largest move is S's 0.99 Å and its shortest new contact is S–S at 2.12 Å). A hybrid might put the form with bonded anions lowest, since a functional without exact exchange favours holes that are spread out. HSE with 34.5% exact exchange and spin–orbit coupling puts the Te–Te pair of CdTe's Cd vacancy 0.52 eV under the tetrahedral form (Kavanagh et al., arXiv:2103.00984)."]}, "run_times": {"this_property": ["The learned potential PET-OMat, relaxations of a supercell with a vacancy (63 atoms, 1 defect position): 54 s on 16 vCPUs (AMD EPYC).", "r²SCAN relaxation in a fixed cell, 5 runs (9 k-points): from 17 s (63 atoms, 4 steps) to 58 s (63 atoms, 8 steps) on 16 vCPUs (AMD EPYC), summing to 3.0 min.", "r²SCAN single point, 10 runs (63 atoms, spin-polarised): from 25 s to 87 s (both of those: 9 k-points) on 16 vCPUs (AMD EPYC), summing to 7.6 min.", "r²SCAN single point, 2 runs (8 atoms): 7 s (72 k-points) and 9 s (128 k-points) on 4 vCPUs (AMD EPYC).", "Together these used 3.1 vCPU-hours.", "Its runs, timed or not, include those on the perfect crystal, but not any shared ones behind its element's energy."]}}